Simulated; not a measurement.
{"formula": "Pd2ZnIn", "space_group": "P4/mmm", "property": "plasma frequency and Fermi velocity", "method": {"name": "r²SCAN", "program": "The DFT code and BoltzTraP2 26.3.1", "known_error": "In our tests on 28 metals, its plasma frequencies missed the measured ones by 13% in the median and were mostly too high, most of all in the magnets Fe and FeSn, at 1.7 and 2.6 times the measured."}, "notes": ["BoltzTraP2 interpolated the bands from 720 irreducible k-points. The sums over the Fermi surface are at 300 K, without spin–orbit coupling. The plasma frequency is Drude's, unscreened. All electrons are taken to have one mean free path λ, which isn't calculated. Correlations that make electrons heavier are left out."], "caution": "The crystal's structure or ground state is in some doubt; see the notes after the results.", "structure": {"cell": {"a": 4.331, "c": 3.364}, "sites": [["Pd", "2e", 0, 0.5, 0.5], ["Zn", "1a", 0, 0, 0], ["In", "1c", 0.5, 0.5, 0]], "relaxed_in": "r²SCAN", "starting_structure": "a calculated one from the Open Quantum Materials Database"}, "values": {"plasma_frequency_eV": 7.55, "rms_fermi_velocity_1e5_m_per_s": 9.74, "resistivity_times_mean_free_path_1e-16_ohm_m2": 8.75, "lowest_plasma_frequency_eV": 7.27, "highest_plasma_frequency_eV": 8.08, "resistivity_times_mean_free_path_along_best_axis_1e-16_ohm_m2": 8.74, "resistivity_times_mean_free_path_along_worst_axis_1e-16_ohm_m2": 8.78}, "ground_state": {"method": "r²SCAN", "program": "dft", "energy_above_hull_meV_per_atom": 42, "magnetic_order": "none"}, "notes_on_the_results": {"notes": ["The plasma frequency is 7.27 eV in the ab plane and 8.08 along c, with a root mean square of 7.55. On their own k-mesh, these sums have 0.36 states per eV and atom at the Fermi level.", "The resistivity times λ is 8.74 × 10⁻¹⁶ Ω m² in the ab plane and 8.78 along c, with a harmonic mean of 8.75.", "The remaining notes are on the crystal's structure and ground state.", "Another structure of this formula, one from the Materials Project in space group Fm-3m, lies 16 meV per atom below the crystal."]}, "run_times": {"this_property": ["r²SCAN single point with band energies, 5 runs (4 atoms, 686 k-points): from 12 s (bands at 120 k-points) to 27 s (bands at 720 k-points) on 4 vCPUs (Intel Xeon), summing to 97 s.", "BoltzTraP2, band interpolation and Boltzmann transport, 3 runs (4 atoms, 3 bands): from 6 s (294 irreducible k-points) to 8 s (720 irreducible k-points) on 4 vCPUs (AMD EPYC), summing to 21 s.", "Together these used 7.9 vCPU-minutes."]}}